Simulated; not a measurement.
{"formula": "Ba4Au2AsP", "space_group": "P2/m", "property": "effective masses", "method": {"name": "r²SCAN+rVV10 without spin–orbit coupling or phonons, as the bare bands' conductivity masses, averaged over each edge's carriers at 300 K", "program": "The DFT code and BoltzTraP2 26.3.1", "known_error": "We have no test on bands as narrow as its holes', whose masses depend strongly on the functional, and whose real carriers often hop as small polarons, while in our tests the electrons' masses of 12 semiconductors were 8% off HSE06's."}, "notes": ["A carrier's mass is the harmonic mean over directions.", "The distance to the next band is the least at one k-point, among the states within 0.1 eV of the edge.", "Spin–orbit coupling on its heavy atoms can change the masses markedly.", "Coordinates of k are in the reciprocal axes of the conventional cell.", "The remaining notes are on the crystal's structure and ground state.", "With spin–orbit coupling a gap in r²SCAN+rVV10 is usually too narrow, so it needn't be nearer the real one than the gap without."], "caution": "The crystal's structure or ground state is in some doubt; see the notes after the results.", "structure": {"cell": {"a": 7.964, "b": 4.74, "c": 8.211, "beta": 110.1}, "sites": [["Ba", "2m", 0.2737, 0, 0.7541], ["Ba", "2n", 0.2749, 0.5, 0.2619], ["Au", "1a", 0, 0, 0], ["Au", "1f", 0, 0.5, 0.5], ["As", "1e", 0.5, 0.5, 0], ["P", "1g", 0.5, 0, 0.5]], "relaxed_in": "r²SCAN+rVV10", "starting_structure": "a calculated one from the Alexandria database"}, "values": {"electron_mass_mₑ": 0.36, "electron_masses_by_direction_mₑ": {"at 4° from the normal to the bc plane": 0.29, "along b": 0.39, "at 4° from c": 0.41}, "electron_density_of_states_mass_mₑ": 0.45, "effective_density_of_conduction_states_at_300_K_per_cm3": 7.7e+18, "conduction_bottom_at": "zone-boundary point k = (0, 0.5, 0.5)", "distance_to_the_next_conduction_band_eV": 0.04, "hole_mass_mₑ": 4.6, "hole_masses_by_direction_mₑ": {"along b": 3.4, "at 18° from the normal to the ab plane": 4.6, "at 18° from a": 7.2}, "hole_density_of_states_mass_mₑ": 8.5, "effective_density_of_valence_states_at_300_K_per_cm3": 6.2e+20, "valence_top_at": "zone-boundary point k = (0.5, 0, 0)", "distance_to_the_next_valence_band_eV": 0.0}, "ground_state": {"method": "r²SCAN+rVV10", "program": "dft", "energy_above_hull_meV_per_atom": 90, "magnetic_order": "none"}, "notes_on_the_results": {"notes": ["The remaining notes are on the crystal's structure and ground state.", "At its size, the gap in r²SCAN+rVV10 is typically 20 to 40% too narrow, by our tests, and can be under half the real one."]}, "run_times": {"this_property": ["r²SCAN+rVV10 single point with band energies, 6 runs (8 atoms, 80 k-points): from 8 s (bands at 63 k-points) to 22 s (bands at 262 k-points) on 16 vCPUs (AMD EPYC), summing to 83 s.", "BoltzTraP2, band interpolation and Boltzmann transport (8 atoms, 7 bands, 640 irreducible k-points): 34 s on 4 vCPUs (AMD EPYC).", "Together these used 24 vCPU-minutes."]}}